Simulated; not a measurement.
{"material": "amorphous SiO₂/largely crystalline HfO₂ with an oxide layer of 50% Nb and 50% Sn", "family": "dipole layers between amorphous silica and largely crystalline hafnia", "design": {"dopant": "Sn", "codopant": "Nb", "share": 50}, "added_cations_1e14_per_cm2": {"Nb": 3.63, "Sn": 3.63}, "method": "Learned potentials made this structure. NEP89 quenched the two films, and PET-MAD relaxed them, and then, with every mass set to 25 u, melted the middle of the stack at 5000 K, held it at 3200 K for 4.5 ps, cooled it to 1400 K in 9 ps and then to 100 K, and relaxed it. r²SCAN at 500 eV (PAW, Γ point, dipole correction) then relaxed it for up to 12 steps, towards 0.12 eV/Å. Atoms tagged 0 stayed where the potentials put them, and those tagged 2 moved as one body. The undoped stacks' and crystalline oxides' values were calculated beforehand in the DFT code, with the same PAW files. A threshold shift is the vacuum step of a blank, which is the same stack with a layer of HfO₂, less this stack's.", "check_against_measurements": "This method missed its check: for six elements, differences between mean shifts were 0.32 V off, where 0.25 was allowed and predicting no change gives 0.44. That supports a large change's direction, and not its size. The other quantities are unchecked. No measured shift was compared for Nb. No measured shift was compared for Sn.", "limits": "There is no silicon channel, gate metal or fixed charge, and the layer was put at the interface by hand. The potentials have no explicit long-range electrostatics. PET-MAD's energies favour large dipoles more than r²SCAN's do, so it probably exaggerates differences between layers. The slab's free faces can set its gap. The melt's height is fixed by an assumed volume for each oxide, which the added thickness mostly repeats.", "note": "This is one small glass. Its step scatters from glass to glass by 0.6 to 1.2 V, depending on the layer, so only the mean of many is a prediction. A state's shares are as the DFT code divides it among the atoms, and another division would give other shares.", "zero_of_the_shifts": "The blank only adds HfO₂ to HfO₂, which should shift nothing, yet its vacuum step lies 0.26 ± 0.05 V from that of the stack with no layer, for an unknown cause. So the zero of these shifts is unsure by about that much, and those from the blank were mostly more negative than the measured ones. This layer's mean shift is negative from the blank and positive from the stack with no layer, so the calculation doesn't show which way it moves a threshold.", "threshold_shift_of_all_cells_V": {"mean": -0.095, "standard_error": 0.073, "cells": 119, "mean_from_the_stack_with_no_layer": 0.182}, "r2SCAN": {"vacuum_step_hafnia_less_silica_eV": -1.671, "slab_gap_eV": 3.35, "highest_filled_state_shares": {"O": 0.96, "Si": 0.0, "Hf": 0.03, "Nb": 0.01, "Sn": 0.01}, "lowest_empty_state_shares": {"O": 0.47, "Si": 0.01, "Hf": 0.04, "Nb": 0.22, "Sn": 0.26}, "threshold_shift_V": 0.382, "largest_force_left_eV_per_angstrom": 0.118, "dopants": {"Nb": {"effective_coordination_number": 4.55, "oxygen_bond_angstrom": 1.922, "share_of_its_oxygens_on_Si": 0.11, "share_of_its_oxygens_on_Hf": 0.74}, "Sn": {"effective_coordination_number": 4.83, "oxygen_bond_angstrom": 2.017, "share_of_its_oxygens_on_Si": 0.35, "share_of_its_oxygens_on_Hf": 0.45}}, "Si_O_Si_bridges": 44, "oxygens_on_one_Si": 8, "O_O_bonds": 0}, "structure_from_the_learned_potentials": {"cell_angstrom": [10.5, 10.5, 29.0], "elements": "O O O Si O Si Si Si Si O O O Si O O Si O O Si O Si O O Si O Si O Si O Si O O O O O Si O O Si O Si O O O O O O Si O O O O O O O Si O Si Si Si Si O Si O O O O O Si O O O O Hf O Hf Hf O O O O O O O O O Hf Hf O O O Hf O Hf O O O O Hf O Hf O O O Hf O Hf Hf O O O O Hf Hf Hf O Hf Hf O Hf O O O Hf Hf Hf O O O Hf O Hf O O O O O O O O Hf O O O Nb O Nb O O O O O O O Nb O O O O O O O Sn O Nb O Sn Sn O Sn", "tags": "10100111100101111100001100001000111111010101001000010001111010110101010022122122122221112121112222212211211121221221111211112212122111212111122211111111111111111111111111", "positions_angstrom": [[2.774, 5.246, 9.903], [8.64, 5.703, 7.282], [2.096, 9.779, 8.867], [5.654, 4.928, 6.472], [6.681, 10.021, 8.582], [6.293, 1.133, 8.849], [0.763, 2.537, 10.587], [2.032, 7.569, 12.016], [1.562, 4.796, 8.954], [6.353, 4.644, 7.919], [8.553, 8.902, 7.164], [1.648, 2.891, 11.888], [1.719, 0.686, 8.263], [10.312, 5.394, 15.303], [8.078, 6.018, 11.466], [7.845, 9.931, 12.825], [5.31, 1.759, 10.017], [7.771, 0.51, 11.624], [2.967, 1.622, 5.694], [2.766, 3.223, 5.383], [8.082, 9.222, 8.661], [2.188, 3.916, 7.752], [7.916, 7.864, 9.537], [5.464, 2.677, 11.391], [8.873, 7.211, 5.135], [7.969, 4.474, 8.129], [9.904, 9.843, 5.123], [2.728, 4.519, 6.337], [9.873, 1.81, 10.935], [0.227, 0.651, 5.664], [0.451, 7.987, 6.504], [4.494, 1.259, 5.201], [6.906, 3.41, 11.461], [9.17, 10.112, 9.514], [8.43, 4.382, 9.646], [2.653, 8.318, 9.141], [1.555, 1.625, 9.54], [5.928, 7.238, 11.127], [8.563, 2.838, 5.741], [5.155, 1.662, 12.625], [8.208, 5.837, 5.711], [7.728, 1.725, 9.334], [2.876, 1.287, 7.288], [6.493, 10.208, 13.767], [8.455, 3.114, 7.355], [5.592, 3.574, 5.607], [1.705, 6.04, 12.538], [9.53, 8.482, 5.95], [0.432, 0.506, 7.28], [6.58, 5.996, 5.664], [1.726, 0.815, 5.002], [1.746, 7.78, 10.407], [4.114, 5.325, 6.598], [0.811, 6.047, 8.291], [7.326, 1.817, 5.326], [7.512, 7.43, 11.046], [5.175, 9.754, 11.58], [5.086, 0.099, 12.953], [4.724, 8.269, 11.124], [1.43, 6.865, 7.039], [8.682, 0.918, 10.347], [1.761, 5.754, 5.888], [8.134, 4.432, 11.239], [0.498, 3.948, 9.823], [8.563, 4.352, 5.055], [3.656, 7.67, 12.164], [5.712, 1.647, 7.439], [4.181, 8.386, 9.624], [5.797, 2.002, 5.868], [7.981, 8.482, 12.175], [2.737, 7.598, 7.669], [9.898, 2.016, 5.36], [8.316, 2.977, 22.185], [9.79, 9.976, 23.569], [8.269, 2.624, 17.749], [9.791, 2.976, 23.569], [1.952, 8.226, 22.466], [7.046, 8.247, 20.323], [0.585, 4.724, 23.937], [3.065, 6.476, 22.182], [9.503, 1.639, 19.85], [5.786, 6.478, 21.988], [8.644, 1.227, 23.998], [3.393, 4.726, 23.996], [8.314, 6.479, 22.186], [6.952, 6.667, 18.18], [7.901, 3.06, 19.721], [6.534, 6.317, 16.176], [0.585, 8.227, 23.94], [4.629, 8.157, 19.332], [5.785, 9.976, 21.988], [6.014, 10.088, 19.845], [4.405, 5.051, 19.785], [0.897, 6.363, 19.676], [0.539, 2.975, 21.981], [5.833, 1.226, 23.945], [3.067, 2.976, 22.181], [8.645, 8.228, 23.998], [4.539, 2.975, 23.572], [4.59, 0.855, 19.353], [7.202, 1.227, 22.473], [3.392, 1.227, 23.995], [0.958, 0.837, 13.871], [3.943, 10.104, 13.912], [7.204, 4.727, 22.472], [4.592, 9.68, 16.99], [5.846, 6.384, 19.871], [1.125, 9.924, 19.827], [0.536, 9.975, 21.983], [7.53, 5.984, 14.33], [0.537, 6.477, 21.983], [8.646, 4.729, 23.997], [8.448, 8.078, 18.51], [7.2, 8.228, 22.475], [1.954, 4.725, 22.466], [1.784, 1.265, 20.366], [9.885, 4.04, 17.112], [4.492, 3.078, 19.72], [1.686, 4.596, 20.338], [4.536, 9.976, 23.573], [1.752, 8.15, 20.414], [6.081, 3.163, 18.641], [9.607, 7.043, 19.642], [6.617, 3.094, 16.434], [1.953, 1.227, 22.466], [9.79, 6.477, 23.569], [0.0, 0.176, 16.342], [5.834, 4.726, 23.942], [3.23, 2.692, 18.222], [4.537, 6.475, 23.572], [5.788, 2.975, 21.988], [9.271, 0.822, 17.859], [7.134, 4.829, 20.416], [6.8, 8.275, 15.837], [3.392, 8.226, 23.994], [2.051, 8.27, 15.738], [0.584, 1.227, 23.937], [7.034, 1.232, 20.401], [9.912, 9.673, 18.902], [9.606, 4.194, 19.313], [0.632, 2.886, 19.765], [3.064, 9.977, 22.182], [8.313, 9.977, 22.185], [5.832, 8.226, 23.947], [3.558, 0.972, 17.422], [5.378, 1.414, 16.452], [8.666, 4.57, 14.314], [9.439, 7.791, 16.847], [5.484, 4.607, 16.134], [0.682, 5.418, 17.74], [2.466, 10.056, 18.316], [4.487, 3.926, 11.66], [0.378, 2.34, 17.811], [4.538, 6.964, 16.788], [9.912, 1.053, 14.855], [8.064, 0.84, 16.032], [9.844, 2.92, 15.279], [1.876, 7.396, 18.092], [9.15, 4.099, 12.491], [9.067, 10.226, 13.777], [2.608, 0.755, 15.919], [1.344, 8.664, 12.956], [6.451, 10.138, 16.148], [7.335, 9.999, 18.196], [3.606, 8.168, 17.724], [7.381, 3.23, 14.544], [2.678, 4.553, 11.726], [0.635, 6.959, 16.362], [8.07, 4.797, 16.536], [2.092, 9.809, 14.449]]}, "structure_after_r2SCAN": {"cell_angstrom": [10.5, 10.5, 29.0], "elements": "O O O Si O Si Si Si Si O O O Si O O Si O O Si O Si O O Si O Si O Si O Si O O O O O Si O O Si O Si O O O O O O Si O O O O O O O Si O Si Si Si Si O Si O O O O O Si O O O O Hf O Hf Hf O O O O O O O O O Hf Hf O O O Hf O Hf O O O O Hf O Hf O O O Hf O Hf Hf O O O O Hf Hf Hf O Hf Hf O Hf O O O Hf Hf Hf O O O Hf O Hf O O O O O O O O Hf O O O Nb O Nb O O O O O O O Nb O O O O O O O Sn O Nb O Sn Sn O Sn", "tags": "10100111100101111100001100001000111111010101001000010001111010110101010022122122122221112121112222212211211121221221111211112212122111212111122211111111111111111111111111", "positions_angstrom": [[2.807, 5.194, 9.904], [8.64, 5.703, 7.282], [2.082, 9.772, 8.878], [5.654, 4.928, 6.472], [6.681, 10.021, 8.582], [6.304, 1.128, 8.843], [0.772, 2.539, 10.566], [2.164, 7.49, 12.065], [1.57, 4.794, 8.953], [6.353, 4.644, 7.919], [8.553, 8.902, 7.164], [1.642, 2.869, 11.883], [1.719, 0.686, 8.263], [10.932, 4.996, 15.213], [8.143, 5.943, 11.494], [8.06, 9.871, 12.686], [5.362, 1.702, 10.068], [7.786, 0.442, 11.517], [2.967, 1.622, 5.694], [2.766, 3.223, 5.383], [8.082, 9.222, 8.661], [2.188, 3.916, 7.752], [7.99, 7.838, 9.508], [5.562, 2.56, 11.474], [8.873, 7.211, 5.135], [7.969, 4.474, 8.129], [9.904, 9.843, 5.123], [2.728, 4.519, 6.337], [9.9, 1.777, 10.894], [0.227, 0.651, 5.664], [0.451, 7.987, 6.504], [4.494, 1.259, 5.201], [6.989, 3.34, 11.543], [9.205, 10.112, 9.453], [8.418, 4.344, 9.642], [2.673, 8.322, 9.158], [1.587, 1.643, 9.527], [6.01, 7.144, 11.003], [8.563, 2.838, 5.741], [5.339, 1.509, 12.702], [8.208, 5.837, 5.711], [7.746, 1.731, 9.29], [2.876, 1.287, 7.288], [6.832, 10.101, 13.784], [8.455, 3.114, 7.355], [5.592, 3.574, 5.607], [1.834, 5.95, 12.554], [9.53, 8.482, 5.95], [0.432, 0.506, 7.28], [6.58, 5.996, 5.664], [1.726, 0.815, 5.002], [1.82, 7.774, 10.47], [4.114, 5.325, 6.598], [0.811, 6.047, 8.291], [7.326, 1.817, 5.326], [7.596, 7.342, 10.998], [5.377, 9.623, 11.636], [5.351, -0.062, 13.033], [4.829, 8.202, 11.096], [1.43, 6.865, 7.039], [8.712, 0.913, 10.274], [1.761, 5.754, 5.888], [8.205, 4.363, 11.245], [0.497, 3.95, 9.813], [8.563, 4.352, 5.055], [3.791, 7.558, 12.136], [5.712, 1.647, 7.439], [4.207, 8.429, 9.634], [5.797, 2.002, 5.868], [8.092, 8.389, 12.119], [2.737, 7.598, 7.669], [9.898, 2.016, 5.36], [9.105, 2.493, 22.109], [10.579, 9.492, 23.494], [9.021, 2.171, 17.661], [10.581, 2.492, 23.494], [2.742, 7.742, 22.391], [7.827, 7.79, 20.258], [1.375, 4.24, 23.862], [3.855, 5.992, 22.106], [10.382, 1.143, 19.672], [6.576, 5.994, 21.912], [9.434, 0.744, 23.922], [4.182, 4.242, 23.92], [9.103, 5.995, 22.11], [7.667, 6.266, 18.109], [8.758, 2.562, 19.646], [7.145, 5.96, 16.148], [1.374, 7.743, 23.865], [5.379, 7.678, 19.318], [6.575, 9.492, 21.913], [6.778, 9.624, 19.776], [5.201, 4.567, 19.791], [1.622, 5.882, 19.605], [1.328, 2.492, 21.906], [6.623, 0.742, 23.869], [3.857, 2.492, 22.106], [9.434, 7.744, 23.923], [5.329, 2.491, 23.496], [5.344, 0.417, 19.373], [7.992, 0.744, 22.398], [4.181, 0.743, 23.919], [1.555, 0.651, 13.785], [4.297, 9.832, 14.02], [7.994, 4.243, 22.396], [5.276, 9.302, 17.028], [6.633, 5.903, 19.819], [1.78, 9.448, 19.788], [1.326, 9.491, 21.907], [8.038, 5.598, 14.31], [1.326, 5.993, 21.907], [9.435, 4.245, 23.922], [9.188, 7.657, 18.438], [7.99, 7.744, 22.399], [2.744, 4.241, 22.391], [2.523, 0.747, 20.319], [10.568, 3.622, 16.994], [5.313, 2.606, 19.816], [2.47, 4.137, 20.259], [5.326, 9.492, 23.497], [2.48, 7.686, 20.341], [6.843, 2.675, 18.645], [10.352, 6.617, 19.562], [7.28, 2.719, 16.449], [2.743, 0.743, 22.39], [10.579, 5.993, 23.494], [0.639, -0.336, 15.961], [6.623, 4.242, 23.866], [3.803, 2.227, 18.462], [5.326, 5.991, 23.496], [6.578, 2.492, 21.912], [10.1, 0.393, 17.645], [7.944, 4.344, 20.332], [7.436, 7.916, 15.708], [4.181, 7.742, 23.918], [2.678, 7.873, 15.714], [1.374, 0.743, 23.862], [7.858, 0.738, 20.326], [10.66, 9.227, 18.68], [10.45, 3.697, 19.226], [1.568, 2.406, 19.552], [3.854, 9.493, 22.107], [9.103, 9.493, 22.11], [6.622, 7.742, 23.872], [4.25, 0.585, 17.486], [6.021, 1.032, 16.482], [9.206, 4.22, 14.254], [10.089, 7.284, 16.751], [6.132, 4.216, 16.203], [1.409, 4.96, 17.628], [3.187, 9.592, 18.323], [4.536, 3.768, 11.765], [1.116, 1.883, 17.586], [5.193, 6.61, 16.725], [10.424, 0.772, 14.58], [8.744, 0.405, 15.936], [10.441, 2.581, 15.136], [2.57, 6.942, 18.037], [9.37, 3.988, 12.348], [9.455, 10.231, 13.348], [3.185, 0.462, 16.061], [1.554, 8.507, 13.141], [7.088, 9.757, 16.11], [8.026, 9.537, 18.103], [4.291, 7.763, 17.761], [7.976, 2.826, 14.52], [2.762, 4.466, 11.71], [1.32, 6.518, 16.278], [8.726, 4.379, 16.496], [2.456, 9.549, 14.642]]}, "run_times": ["melt and quench of 2 cells with the learned potential PET-MAD, 64 runs (170 atoms): 2,131 to 8,545 s each on 4 vCPUs (AMD EPYC, Intel Xeon).", "r²SCAN relaxation, 128 runs (170 atoms): 104 to 881 s each on 16 vCPUs (AMD EPYC, Intel Xeon).", "HSE06 single point, 3 runs (170 atoms): 659 to 1,040 s each on 16 vCPUs (AMD EPYC, Intel Xeon)."]}